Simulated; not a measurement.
{"formula": "C10H4N4S2", "space_group": "P2_1/c", "property": "Bader charges", "method": {"name": "r²SCAN+rVV10, with Bader's analysis of the density", "program": "our DFT code", "known_error": "In our tests on over 100 crystals, our DFT code's and VASP's mean charges of an element differed by 0.01 e in the median, and by about 0.3 e at most, in perchlorates, where our DFT code's match a calculation with all the electrons."}, "notes": ["Sites are numbered by element in the order of the structure's list, and are given only where an element's atoms differ by 0.05 e or more.", "A Bader charge is not an oxidation state: in a salt it's usually smaller, and in an alloy it also counts how the atoms share the space.", "Our own script averages the atoms' charges, and gives any maximum of the density on a bond between two like atoms of a non-metal or metalloid to those atoms.", "The remaining notes are on the crystal's structure and ground state.", "In a crystal of molecules, the gap in r²SCAN+rVV10 was typically 35 to 45% narrower than by G₀W₀ in our tests."], "structure": {"cell": {"a": 7.748, "b": 17.35, "c": 6.721, "beta": 95.65}, "sites": [["C", "4e", 0.0205, 0.2138, 0.2418], ["C", "4e", 0.0246, 0.0766, 0.247], ["C", "4e", 0.0687, 0.6463, 0.287], ["C", "4e", 0.2021, 0.2154, 0.3016], ["C", "4e", 0.2076, 0.0767, 0.3052], ["C", "4e", 0.2939, 0.2136, 0.8303], ["C", "4e", 0.3006, 0.1475, 0.3341], ["C", "4e", 0.4304, 0.7176, 0.0744], ["C", "4e", 0.4764, 0.2125, 0.8916], ["C", "4e", 0.482, 0.1496, 0.395], ["H", "4e", 0.0451, 0.7312, 0.7806], ["H", "4e", 0.206, 0.6444, 0.3367], ["H", "4e", 0.2926, 0.719, 0.0276], ["H", "4e", 0.4509, 0.5949, 0.0821], ["N", "4e", 0.0434, 0.5055, 0.2709], ["N", "4e", 0.2248, 0.1432, 0.8037], ["N", "4e", 0.2746, 0.0056, 0.3268], ["N", "4e", 0.4586, 0.6409, 0.5918], ["S", "4e", 0.1159, 0.5539, 0.7778], ["S", "4e", 0.382, 0.0824, 0.8501]], "relaxed_in": "r²SCAN+rVV10", "starting_structure": "a measured one from the Crystallography Open Database"}, "values": {"mean_charges_e": {"C": 0.21, "H": 0.09, "N": -1.35, "S": 1.48}, "charges_of_unlike_sites_e": {"C1": -0.03, "C2": 0.53, "C3": -0.02, "C4": 0.01, "C5": 0.54, "C6": 0.54, "C7": 0.01, "C8": -0.02, "C9": 0.53, "C10": -0.02}, "mean_basin_volumes_Å3": {"C": 9.3, "H": 6.6, "N": 16.0, "S": 20.4}}, "ground_state": {"method": "r²SCAN+rVV10", "program": "our DFT code", "energy_above_hull_meV_per_atom": 241, "magnetic_order": "none"}, "run_times": {"this_property": ["Our DFT code, r²SCAN+rVV10 single point with Bader charges (80 atoms, 56 k-points): 68 s on 16 vCPUs (Intel Xeon)."]}}